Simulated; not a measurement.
{"material": "amorphous Si₈₀Al₁₂Ca₈ oxide", "nominal_atomic_percent": {"Al": 4.2, "Ca": 2.8, "O": 65.03, "Si": 27.97}, "how_its_cells_were_made": "The learned potential PET-MAD-S 1.6 cooled 6 melts of about 99 atoms (starting temperature 4100 to 4500 K) at 90 to 98 K/ps, with its pressure corrected to DFT's, to 45% of their starting temperature, and then to 300 K in a few ps. VASP, in r²SCAN+rVV10 without spin, then relaxed each glass's atoms and volume at 0 K. Springs kept the hot anions from pairing. So fast a quench leaves more disorder than a real glass has, and the composition may really crystallise or unmix.", "cell": "Number 2 of 6. One cell's values scatter about the glass's.", "atoms_in_the_cell": {"Al": 4, "Ca": 3, "O": 65, "Si": 28}, "structure": {"method": "A learned potential's quench, last relaxed in r²SCAN+rVV10 by our DFT code.", "cubic_cell_side_angstrom": 11.202, "positions_angstrom": {"Al": [[1.31, 1.17, 8.01], [1.08, 2.93, 3.38], [6.03, 5.6, 5.52], [0.64, 0.68, 10.45]], "Ca": [[3.36, 10.02, 1.01], [10.36, 3.49, 8.07], [1.01, 4.14, 10.74]], "O": [[2.54, 3.37, 4.23], [7.52, 7.73, 8.73], [0.74, 4.99, 8.53], [6.7, 6.51, 4.15], [5.94, 6.71, 6.85], [0.73, 8.26, 9.3], [0.02, 6.94, 2.89], [5.43, 8.9, 4.66], [4.4, 5.24, 4.97], [3.34, 10.05, 3.21], [8.24, 3.59, 3.4], [2.41, 9.23, 7.54], [6.53, 0.52, 8.57], [2.88, 8.28, 5.2], [2.05, 0.56, 0.27], [3.01, 5.43, 9.59], [2.29, 7.72, 1.81], [9.41, 2.74, 5.68], [2.83, 4.09, 7.22], [7.87, 4.02, 0.69], [1.75, 5.84, 4.63], [10.42, 0.34, 0.07], [6.22, 11.05, 2.21], [0.47, 7.95, 6.35], [0.02, 8.62, 0.7], [4.04, 1.15, 1.61], [5.46, 0.1, 6.27], [0.63, 6.39, 0.21], [2.97, 9.32, 10.22], [4.48, 7.61, 2.96], [7.27, 4.39, 5.77], [7.86, 10.23, 4.18], [7.82, 10.28, 6.83], [5.76, 1.93, 10.69], [7.1, 1.84, 5.08], [3.24, 5.29, 2.58], [3.32, 2.92, 11.02], [8.18, 5.24, 9.38], [10.08, 3.82, 10.38], [5.29, 4.61, 10.53], [2.57, 6.65, 7.3], [0.79, 2.12, 9.44], [7.84, 0.34, 10.78], [9.58, 6.65, 7.54], [0.2, 1.67, 4.18], [1.61, 2.67, 1.7], [9.64, 7.27, 10.12], [6.26, 2.51, 2.15], [7.93, 2.68, 9.5], [4.83, 2.68, 6.16], [8.72, 10.32, 1.68], [5.63, 9.23, 7.88], [0.05, 4.34, 3.28], [4.22, 6.64, 0.49], [8.77, 1.74, 1.62], [1.08, 10.86, 9.01], [9.29, 8.54, 5.61], [4.61, 2.95, 8.67], [4.83, 1.22, 4.01], [2.88, 1.41, 7.42], [0.08, 1.65, 6.9], [6.91, 8.55, 2.44], [5.09, 7.06, 9.31], [9.87, 11.2, 5.49], [10.34, 6.07, 5.15]], "Si": [[7.99, 3.21, 4.98], [7.8, 2.99, 1.97], [3.74, 2.75, 7.33], [4.75, 3.11, 10.24], [3.56, 6.7, 1.93], [6.07, 7.82, 3.6], [3.87, 8.96, 4.16], [7.46, 10.07, 2.64], [4.43, 5.96, 10.23], [5.56, 1.46, 5.42], [0.72, 7.41, 1.55], [2.23, 5.31, 8.11], [6.35, 10.6, 7.41], [0.23, 5.74, 4.0], [5.38, 1.21, 2.52], [10.51, 1.49, 5.48], [1.91, 9.4, 9.08], [8.73, 10.06, 5.53], [2.75, 1.85, 0.93], [11.12, 7.66, 10.54], [10.2, 7.32, 6.18], [3.05, 4.88, 4.22], [8.72, 6.71, 8.92], [8.51, 3.97, 10.39], [7.03, 1.35, 9.84], [2.07, 7.99, 6.57], [6.01, 7.66, 8.11], [8.99, 0.4, 0.72]]}}, "density": {"method": "The volume that VASP's r²SCAN+rVV10 gave after the learned potential's quench.", "known_error": "It was 4% from the measured density (root mean square) in 45 oxide glasses and dense films.", "g_per_cm3": 2.43}, "thermal_conductivity": {"method": "Calculated by the harmonic theory of Allen and Feldman, in r²SCAN+rVV10 without spin, by our plane-wave PAW DFT code. That relaxed the cell's atoms again at its volume, to 0.003 eV/Å, and found its force constants by perturbation theory, at 500 eV and Γ. They were interpolated to 4×4×4 wavevectors, with the long-ranged forces of the Born charges. A mode's diffusivity sums its couplings to the others by the heat flux, and we gave that sum's delta function a Gaussian's standard deviation of 1.4 meV, which is four spacings of the lower half of the modes. The modes have Bose–Einstein statistics, and the structure is frozen at every temperature. Anharmonicity, the long free paths of sound waves, any electrons' heat and a film's interfaces are left out.", "known_error": "It usually reads low, and it failed its check on films. For about 55 bulk oxide glasses at room temperature, it gave a median 0.8 of the measured value, and 0.65 to 1.1 for eight in ten. About a quarter of those were measured as diffusivities, which we multiplied by our own heat capacities. For 19 oxide and nitride films the median was 0.8 too, but that range was 0.5 to 1.6, and it predicted the changes between one laboratory's films no better than assuming none. In–Zn and In–Ga–Zn oxides read 0.45 to 0.75, and no oxide of Hf or Zr could be checked. Other temperatures are nearly unchecked, and the cold values can be much lower still, as Si₃N₄'s was at 100 K.", "at_300_k_w_per_m_k": 0.981, "along_x_y_and_z_at_300_k_w_per_m_k": [0.889, 0.873, 1.18], "by_temperature_w_per_m_k": {"100 K": 0.486, "150 K": 0.681, "200 K": 0.815, "250 K": 0.91, "300 K": 0.981, "400 K": 1.08, "500 K": 1.14, "600 K": 1.18}}, "dielectric_response": {"method": "Perturbation theory in r²SCAN+rVV10 by our DFT code, on a shifted 2×2×2 mesh, with the ions' part from the harmonic modes at Γ. One soft mode can dominate that part in a cell.", "known_error": "These weren't themselves checked against measurements. In 356 oxide cells both constants were a median 2% above those of a method in VASP, whose static constant erred by about 25% against measured oxides. That one was 1.6 to 1.8 times too high for five of nine films with much La or Zr, and only 0.4 to 0.6 of the four highest measured constants, those of Nb₂O₅, SrTa₂O₆, LaLuO₃ and a bismuth borate.", "electronic_dielectric_constant": 2.3, "static_dielectric_constant": 4.85, "mean_born_charges_e": {"Al": 2.63, "Ca": 2.33, "O": -1.65, "Si": 3.2}}, "run_times": ["r²SCAN+rVV10 relaxation, perturbation theory with a field and Allen–Feldman sums in our DFT code (100 atoms): 355 s on 16 vCPUs (AMD EPYC)."]}